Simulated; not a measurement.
{"formula": "ScZrCo2Al", "space_group": "Imm2", "property": "relaxed structure and formation energy", "method": {"name": "r²SCAN", "program": "dft", "known_error": "On magnetic metals in our tests, it missed measured formation enthalpies by 0.08 eV per atom and volumes by 2% on average. Its competing phases and elements may have used any of our builds. Put on one zero, their energies agreed within 0.13 meV per atom in nine of ten, but about one magnetic run in fifty ended in another state."}, "notes": ["A learned potential took the relaxation's first steps, and DFT finished it. No distortion of lower symmetry was looked for, except any that an order of spins or orbitals brings, so the crystal may be unstable against one.", "The hull is built from a list of measured and predicted phases of these elements, in the same method. Most of those were relaxed by a learned potential and then loosely by DFT, which in a few left the potential's cell as it was.", "In our tests the cohesive energies of 22 transition metals missed by 0.4 eV per atom on average, and a compound carries its elements' errors in proportion.", "The states at the Fermi level are averaged over about 0.1 eV.", "Our list of phases has no other structure of this formula, so none was compared.", "r²SCAN puts the magnetic metals Cr, Fe and Co too low in energy beside many of their compounds, so one that has been made can seem unstable, most of all where that element is among its competing phases. In our tests, the formation energies of CoSb, Co₂P, Zr₂Co, HfCo₂, FeGe, FeSi and Cr₃Si lay about 0.1 to 0.2 eV per atom above measured ones, but those of Pt's alloys with Cr or Fe (CrPt₃, FePt, FePt₃ and Fe₃Pt) lay about as far below.", "r²SCAN can give a metal moments that are too large, or that the real one lacks, and can choose the wrong order."], "caution": "Some of these results are doubtful; see the notes after them.", "structure": {"cell": {"a": 4.129, "b": 5.146, "c": 7.513}, "sites": [["Sc", "2a", 0, 0, 0], ["Zr", "2a", 0, 0, 0.4185], ["Co", "4d", 0, 0.2831, 0.7079], ["Al", "2b", 0, 0.5, 0.2075]], "relaxed_in": "r²SCAN", "before_relaxation": {"source": "a calculated one from the Open Quantum Materials Database", "space_group": "Imm2", "cell": {"a": 4.021, "b": 5.215, "c": 7.555}, "sites": [["Sc", "2a", 0, 0, 0], ["Zr", "2a", 0, 0, 0.411], ["Co", "4d", 0, 0.2745, 0.7074], ["Al", "2b", 0, 0.5, 0.206]]}}, "values": {"formation_energy_eV_per_atom": -0.381, "energy_above_hull_meV_per_atom": 70, "cohesive_energy_eV_per_atom": 4.93, "band_gap_eV": 0.0, "states_at_fermi_level_per_eV_per_atom": 0.53, "unenhanced_sommerfeld_coefficient_mJ_per_K2_per_mol_of_atoms": 1.24, "density_g_per_cm3": 5.85, "volume_Å3_per_atom": 15.96, "magnetic_order": "antiferromagnetic", "kind_of_order_is_decided_in_this_method": false, "net_moment_μB_per_formula_unit": 0.0, "dimensions_of_bonding": 3, "is_polar": true, "nearest_neighbours_Å": {"Co–Co": 2.23, "Co–Al": 2.53, "Zr–Co": 2.62, "Sc–Co": 2.63}, "neighbours": {"Sc": "6 Co (2 at 2.63 and 4 at 2.82 Å), 4 Al at 3.01 Å and 5 Zr (1 at 3.14 and 4 at 3.36 Å)", "Zr": "6 Co (2 at 2.62 and 4 at 2.83 Å), 4 Al (2 at 3.00 and 2 at 3.02 Å) and 5 Sc (1 at 3.14 and 4 at 3.36 Å)", "Co": "1 Co at 2.23 Å, 2 Al at 2.53 Å, 3 Zr (1 at 2.62 and 2 at 2.83 Å) and 3 Sc (1 at 2.63 and 2 at 2.82 Å)", "Al": "4 Co at 2.53 Å, 4 Zr (2 at 3.00 and 2 at 3.02 Å) and 4 Sc at 3.01 Å"}, "lowest_mixture_of_other_formulas": [{"formula": "Co2ZrAl", "space_group": "Fm-3m", "share_of_atoms": 0.417, "formation_energy_eV_per_atom": -0.513, "structure_is_from": "the Materials Project"}, {"formula": "Sc2CoAl", "space_group": "P4/mmm", "share_of_atoms": 0.278, "formation_energy_eV_per_atom": -0.435, "structure_is_from": "Alexandria"}, {"formula": "ScZrCo2", "space_group": "Fm-3m", "share_of_atoms": 0.243, "formation_energy_eV_per_atom": -0.344, "structure_is_from": "the Materials Project"}, {"formula": "Zr4Al3", "space_group": "P6/mmm", "share_of_atoms": 0.061, "formation_energy_eV_per_atom": -0.512, "structure_is_from": "the Materials Project"}], "energy_above_that_mixture_meV_per_atom": 70}, "notes_on_the_results": {"notes": ["The formation energy is relative to hcp Sc (ferromagnetic in r²SCAN, unlike the real metal; the moments lower that metal by about 40 meV per Sc atom), ω-Zr (lower in r²SCAN than its usual form), ferromagnetic fcc Co (lower in r²SCAN than its usual form) and fcc Al.", "The magnetic order is undecided, since the lowest states are too close to rank with confidence."]}, "run_times": {"relaxation_and_ground_state": ["The learned potential PET-OMat, first guess at the structure, which DFT may not use (5 atoms): 11 s on 4 vCPUs (AMD EPYC).", "r²SCAN single point, 5 runs: from 10 s (5 atoms, 576 k-points, light settings) to 40 s (5 atoms, 1,152 k-points, spin-polarised) on 4 vCPUs (AMD EPYC), summing to 1.8 min.", "r²SCAN single point, 7 runs (spin-polarised): from 11 s (10 atoms, 288 k-points, light settings) to 68 s (20 atoms, 270 k-points) on 16 vCPUs (AMD EPYC), summing to 2.8 min.", "r²SCAN relaxation, 4 runs (spin-polarised): from 19 s (5 atoms, 576 k-points, 7 steps) to 3.9 min (20 atoms, 270 k-points, 4 steps) on 16 vCPUs, summing to 5.8 min.", "r²SCAN single point, 2 runs (spin-polarised, light settings): 87 s (10 atoms, 288 k-points) and 2.6 min (5 atoms, 576 k-points) on 4 vCPUs (AMD EPYC).", "r²SCAN single point, 2 runs (spin-polarised, light settings): 37 s (10 atoms, 288 k-points) and 45 s (20 atoms, 144 k-points) on 16 vCPUs (AMD EPYC).", "r²SCAN single point with band energies (10 atoms, 576 k-points, bands at 432 k-points, spin-polarised): 49 s on 16 vCPUs (AMD EPYC).", "Together these used 3.3 vCPU-hours."]}}